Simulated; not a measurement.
{"material": "amorphous SiO₂/largely crystalline HfO₂ with an oxide layer of 75% Mg and 25% Y", "family": "dipole layers between amorphous silica and largely crystalline hafnia", "design": {"dopant": "Mg", "codopant": "Y", "share": 25}, "added_cations_1e14_per_cm2": {"Mg": 5.44, "Y": 1.81}, "method": "Learned potentials made this structure. NEP89 quenched the two films, and PET-MAD relaxed them, and then, with every mass set to 25 u, melted the middle of the stack at 5000 K, held it at 3200 K for 4.5 ps, cooled it to 1400 K in 9 ps and then to 100 K, and relaxed it. r²SCAN at 500 eV (PAW, Γ point, dipole correction) then relaxed it for up to 12 steps, towards 0.12 eV/Å. Atoms tagged 0 stayed where the potentials put them, and those tagged 2 moved as one body. The undoped stacks' and crystalline oxides' values were calculated beforehand in the DFT code, with the same PAW files. A threshold shift is the vacuum step of a blank, which is the same stack with a layer of HfO₂, less this stack's.", "check_against_measurements": "This method missed its check: for six elements, differences between mean shifts were 0.32 V off, where 0.25 was allowed and predicting no change gives 0.44. That supports a large change's direction, and not its size. The other quantities are unchecked. Measured with Y alone, in other stacks: −0.14 V for 0.1 nm of its oxide, and −0.22 V for 0.7 nm (Zheng et al., IEEE Transactions on Electron Devices, 2022).", "limits": "There is no silicon channel, gate metal or fixed charge, and the layer was put at the interface by hand. The potentials have no explicit long-range electrostatics. PET-MAD's energies favour large dipoles more than r²SCAN's do, so it probably exaggerates differences between layers. The slab's free faces can set its gap. The melt's height is fixed by an assumed volume for each oxide, which the added thickness mostly repeats.", "note": "This is one small glass. Its step scatters from glass to glass by 0.6 to 1.2 V, depending on the layer, so only the mean of many is a prediction. A state's shares are as the DFT code divides it among the atoms, and another division would give other shares.", "zero_of_the_shifts": "The blank only adds HfO₂ to HfO₂, which should shift nothing, yet its vacuum step lies 0.26 ± 0.05 V from that of the stack with no layer, for an unknown cause. So the zero of these shifts is unsure by about that much, and those from the blank were mostly more negative than the measured ones.", "threshold_shift_of_all_cells_V": {"mean": -0.3, "standard_error": 0.068, "cells": 128, "mean_from_the_stack_with_no_layer": -0.035}, "r2SCAN": {"vacuum_step_hafnia_less_silica_eV": -1.875, "slab_gap_eV": 3.351, "highest_filled_state_shares": {"O": 0.94, "Si": 0.04, "Hf": 0.0, "Mg": 0.01, "Y": 0.0}, "lowest_empty_state_shares": {"O": 0.39, "Si": 0.0, "Hf": 0.6, "Mg": 0.0, "Y": 0.01}, "threshold_shift_V": 0.23, "largest_force_left_eV_per_angstrom": 0.058, "dopants": {"Mg": {"effective_coordination_number": 4.24, "oxygen_bond_angstrom": 2.052, "share_of_its_oxygens_on_Si": 0.5, "share_of_its_oxygens_on_Hf": 0.65}, "Y": {"effective_coordination_number": 5.84, "oxygen_bond_angstrom": 2.275, "share_of_its_oxygens_on_Si": 0.42, "share_of_its_oxygens_on_Hf": 0.67}}, "Si_O_Si_bridges": 41, "oxygens_on_one_Si": 14, "O_O_bonds": 0}, "structure_from_the_learned_potentials": {"cell_angstrom": [10.5, 10.5, 28.0], "elements": "O Si Si O O Si Si O O Si O O Si O O O O O Si O O O O O O O O O Si O O Si O O O Si Si O O O Si O O O Si O O Si O O Si Si Si O Si O O O O Si O O Si Si Si O Si Si O O O O O O Hf O Hf Hf O O O O Hf Hf O Hf O O O O O O Hf Hf O O Hf Hf O O Hf O O Hf Hf O O O O Hf Hf O O Hf O O Hf O O O O O Hf O O Hf O Hf O Hf O O O O Hf O O O Hf O O O O Hf O O O O O O Mg Mg Mg O O Mg Mg Y Y O Mg", "tags": "01110100000101101000111101010101000000001111011110100011100101011101100111221122212122111222121122112212222111121121112212121211122222121122112111111111111111111", "positions_angstrom": [[0.079, 10.281, 7.532], [7.85, 2.503, 11.267], [5.61, 4.372, 11.42], [1.022, 3.716, 9.699], [1.404, 2.57, 7.328], [6.41, 3.0, 8.947], [5.028, 10.358, 6.896], [2.867, 2.865, 5.218], [10.083, 4.404, 7.551], [9.795, 4.608, 5.94], [2.537, 8.238, 8.3], [7.846, 2.681, 9.678], [1.362, 2.436, 5.706], [1.265, 6.839, 10.03], [4.582, 10.385, 11.06], [9.0, 10.304, 5.372], [5.375, 5.815, 12.1], [5.268, 10.115, 8.475], [1.043, 3.939, 8.127], [8.203, 4.44, 5.589], [8.894, 9.448, 9.628], [4.612, 3.288, 12.086], [2.855, 0.593, 9.102], [1.01, 9.367, 9.968], [4.459, 1.349, 6.592], [1.736, 1.323, 11.217], [0.972, 0.906, 5.316], [3.638, 7.809, 10.808], [0.024, 10.211, 5.894], [7.078, 4.053, 15.39], [4.045, 9.175, 6.363], [4.436, 0.528, 9.527], [6.815, 3.069, 7.372], [0.403, 8.743, 5.373], [2.076, 5.134, 7.733], [9.358, 0.05, 8.584], [3.682, 5.298, 7.955], [0.218, 3.483, 5.179], [10.279, 6.094, 5.49], [7.656, 1.917, 5.253], [2.759, 6.457, 10.589], [10.353, 4.92, 12.379], [7.138, 3.869, 11.935], [9.312, 0.802, 15.131], [0.621, 7.326, 6.113], [3.667, 5.55, 9.591], [4.555, 5.737, 17.053], [4.186, 8.915, 11.833], [5.52, 8.36, 12.576], [2.228, 7.192, 5.902], [0.897, 6.074, 12.802], [4.264, 2.882, 6.064], [7.805, 0.562, 6.118], [8.265, 0.832, 7.663], [1.367, 0.532, 9.845], [5.244, 1.935, 9.401], [5.886, 4.32, 9.789], [6.435, 10.212, 6.113], [4.238, 3.925, 7.321], [1.484, 6.45, 15.767], [4.31, 6.599, 7.201], [1.337, 2.593, 13.548], [3.308, 7.849, 6.911], [4.403, 7.111, 16.067], [1.096, 8.029, 8.945], [10.378, 1.104, 9.475], [7.058, 3.302, 5.801], [5.924, 6.905, 13.238], [2.35, 5.762, 12.017], [5.545, 3.432, 5.184], [0.199, 7.421, 7.697], [9.176, 2.398, 12.19], [1.842, 2.239, 16.864], [10.055, 7.178, 19.082], [4.356, 3.752, 21.295], [0.474, 3.755, 22.769], [5.631, 8.972, 18.639], [0.37, 2.136, 15.284], [5.771, 5.507, 20.812], [3.242, 5.502, 21.007], [2.916, 0.25, 22.818], [4.552, 2.106, 16.995], [7.019, 2.001, 22.395], [0.418, 5.295, 18.712], [8.493, 5.502, 21.007], [7.02, 9.0, 22.396], [8.38, 9.314, 13.206], [1.852, 3.809, 18.888], [9.32, 5.399, 17.331], [8.165, 7.25, 22.819], [5.725, 3.755, 22.767], [5.769, 2.005, 20.81], [3.265, 3.876, 17.226], [1.771, 8.999, 22.397], [6.976, 4.005, 18.408], [9.81, 2.183, 17.17], [1.77, 5.501, 22.398], [4.357, 7.252, 21.296], [8.925, 9.089, 16.462], [7.03, 1.183, 11.67], [1.77, 2.001, 22.395], [0.474, 0.254, 22.769], [5.068, 6.793, 14.631], [9.608, 3.752, 21.295], [9.606, 7.253, 21.296], [0.474, 7.256, 22.771], [0.52, 2.006, 20.812], [6.542, 1.375, 14.204], [9.954, 0.44, 18.994], [8.946, 7.374, 17.484], [5.79, 5.62, 18.716], [3.243, 9.001, 21.007], [1.401, 5.711, 14.342], [8.305, 3.663, 16.842], [8.166, 0.25, 22.818], [1.656, 5.367, 16.994], [8.688, 0.346, 17.39], [4.53, 3.784, 19.02], [2.915, 7.248, 22.82], [3.242, 2.003, 21.006], [7.324, 9.948, 18.478], [8.492, 9.002, 21.007], [1.977, 0.528, 13.074], [2.916, 3.751, 22.821], [9.815, 3.678, 19.189], [9.606, 0.252, 21.294], [4.757, 0.281, 19.089], [5.764, 2.08, 18.605], [7.25, 1.802, 17.231], [4.355, 0.252, 21.294], [5.724, 0.256, 22.768], [0.521, 5.506, 20.813], [8.492, 2.003, 21.005], [5.724, 7.255, 22.771], [0.613, 2.16, 18.714], [0.521, 9.005, 20.811], [9.683, 3.733, 15.173], [3.737, 1.413, 13.909], [7.021, 5.501, 22.397], [5.771, 9.005, 20.812], [4.636, 7.261, 19.26], [4.988, 8.438, 16.791], [8.166, 3.751, 22.82], [8.208, 0.706, 13.388], [0.252, 7.562, 12.788], [7.451, 6.553, 13.523], [1.474, 0.244, 15.091], [2.808, 7.372, 15.854], [0.16, 7.334, 16.029], [3.737, 3.812, 15.312], [9.756, 9.06, 11.46], [3.171, 3.437, 13.505], [5.266, 1.37, 12.628], [7.09, 7.096, 18.192], [0.096, 10.379, 12.772], [3.198, 1.094, 15.805], [0.501, 3.124, 11.46], [8.478, 4.68, 13.601], [10.198, 9.05, 14.521], [3.027, 9.346, 12.841], [5.612, 2.73, 15.296]]}, "structure_after_r2SCAN": {"cell_angstrom": [10.5, 10.5, 28.0], "elements": "O Si Si O O Si Si O O Si O O Si O O O O O Si O O O O O O O O O Si O O Si O O O Si Si O O O Si O O O Si O O Si O O Si Si Si O Si O O O O Si O O Si Si Si O Si Si O O O O O O Hf O Hf Hf O O O O Hf Hf O Hf O O O O O O Hf Hf O O Hf Hf O O Hf O O Hf Hf O O O O Hf Hf O O Hf O O Hf O O O O O Hf O O Hf O Hf O Hf O O O O Hf O O O Hf O O O O Hf O O O O O O Mg Mg Mg O O Mg Mg Y Y O Mg", "tags": "01110100000101101000111101010101000000001111011110100011100101011101100111221122212122111222121122112212222111121121112212121211122222121122112111111111111111111", "positions_angstrom": [[0.079, 10.281, 7.532], [7.898, 2.499, 11.206], [5.669, 4.4, 11.346], [1.054, 3.707, 9.689], [1.404, 2.57, 7.328], [6.423, 3.006, 8.928], [5.028, 10.358, 6.896], [2.867, 2.865, 5.218], [10.083, 4.404, 7.551], [9.795, 4.608, 5.94], [2.537, 8.238, 8.3], [7.874, 2.685, 9.626], [1.362, 2.436, 5.706], [1.293, 6.843, 10.021], [4.573, 10.422, 11.022], [9.0, 10.304, 5.372], [5.452, 5.852, 11.997], [5.268, 10.115, 8.475], [1.043, 3.939, 8.127], [8.203, 4.44, 5.589], [8.894, 9.438, 9.614], [4.676, 3.316, 12.005], [2.858, 0.584, 9.023], [1.017, 9.372, 9.935], [4.459, 1.349, 6.592], [1.804, 1.322, 11.13], [0.972, 0.906, 5.316], [3.685, 7.839, 10.73], [0.024, 10.211, 5.894], [7.212, 4.097, 15.255], [4.045, 9.175, 6.363], [4.427, 0.554, 9.486], [6.815, 3.069, 7.372], [0.403, 8.743, 5.373], [2.076, 5.134, 7.733], [9.358, 0.05, 8.584], [3.682, 5.298, 7.955], [0.218, 3.483, 5.179], [10.279, 6.094, 5.49], [7.656, 1.917, 5.253], [2.804, 6.485, 10.546], [10.44, 4.93, 12.266], [7.179, 3.86, 11.871], [9.412, 0.835, 15.019], [0.621, 7.326, 6.113], [3.697, 5.541, 9.581], [4.72, 5.792, 16.894], [4.246, 8.924, 11.766], [5.625, 8.399, 12.437], [2.228, 7.192, 5.902], [0.971, 6.079, 12.718], [4.264, 2.882, 6.064], [7.805, 0.562, 6.118], [8.265, 0.832, 7.663], [1.376, 0.53, 9.779], [5.245, 1.958, 9.389], [5.93, 4.353, 9.724], [6.435, 10.212, 6.113], [4.238, 3.925, 7.321], [1.65, 6.484, 15.626], [4.31, 6.599, 7.201], [1.425, 2.607, 13.402], [3.308, 7.849, 6.911], [4.567, 7.157, 15.907], [1.099, 8.027, 8.934], [10.372, 1.103, 9.47], [7.058, 3.302, 5.801], [6.065, 6.948, 13.082], [2.44, 5.789, 11.974], [5.545, 3.432, 5.184], [0.199, 7.421, 7.697], [9.219, 2.42, 12.14], [2.021, 2.276, 16.678], [10.243, 7.194, 18.925], [4.61, 3.783, 21.115], [0.729, 3.786, 22.589], [5.822, 9.007, 18.459], [0.5, 2.148, 15.144], [6.026, 5.538, 20.632], [3.496, 5.533, 20.827], [3.17, 0.282, 22.637], [4.728, 2.15, 16.82], [7.274, 2.032, 22.215], [0.62, 5.317, 18.543], [8.748, 5.533, 20.827], [7.275, 9.031, 22.215], [8.461, 9.322, 13.142], [2.057, 3.826, 18.717], [9.506, 5.416, 17.166], [8.42, 7.281, 22.639], [5.979, 3.786, 22.587], [6.023, 2.036, 20.63], [3.453, 3.921, 17.063], [2.025, 9.03, 22.217], [7.168, 4.046, 18.246], [9.999, 2.213, 17.03], [2.025, 5.532, 22.218], [4.612, 7.283, 21.116], [9.081, 9.112, 16.338], [7.093, 1.167, 11.589], [2.025, 2.032, 22.215], [0.729, 0.286, 22.588], [5.272, 6.833, 14.502], [9.862, 3.783, 21.115], [9.861, 7.284, 21.115], [0.728, 7.287, 22.591], [0.774, 2.037, 20.632], [6.599, 1.382, 14.12], [10.174, 0.464, 18.839], [9.139, 7.386, 17.337], [5.981, 5.658, 18.532], [3.497, 9.032, 20.827], [1.469, 5.686, 14.25], [8.476, 3.68, 16.675], [8.42, 0.282, 22.638], [1.855, 5.412, 16.849], [8.879, 0.37, 17.254], [4.733, 3.82, 18.848], [3.17, 7.28, 22.64], [3.496, 2.034, 20.826], [7.509, 9.997, 18.34], [8.747, 9.033, 20.827], [2.077, 0.516, 12.956], [3.171, 3.782, 22.641], [10.036, 3.702, 19.023], [9.861, 0.284, 21.114], [4.94, 0.316, 18.911], [5.952, 2.118, 18.422], [7.45, 1.833, 17.098], [4.61, 0.284, 21.114], [5.978, 0.287, 22.588], [0.776, 5.537, 20.633], [8.747, 2.034, 20.825], [5.978, 7.286, 22.59], [0.83, 2.178, 18.535], [0.775, 9.036, 20.631], [9.804, 3.735, 15.011], [3.804, 1.436, 13.788], [7.276, 5.532, 22.217], [6.026, 9.036, 20.632], [4.844, 7.297, 19.089], [5.132, 8.496, 16.627], [8.421, 3.782, 22.64], [8.264, 0.707, 13.313], [0.324, 7.561, 12.731], [7.597, 6.585, 13.31], [1.57, 0.256, 14.975], [2.979, 7.4, 15.639], [0.349, 7.386, 15.924], [3.884, 3.884, 15.147], [9.774, 9.045, 11.411], [3.24, 3.47, 13.384], [5.327, 1.382, 12.527], [7.266, 7.136, 18.008], [0.181, 10.39, 12.671], [3.348, 1.071, 15.677], [0.566, 3.107, 11.43], [8.58, 4.694, 13.451], [10.323, 9.079, 14.416], [3.107, 9.307, 12.816], [5.712, 2.826, 15.113]]}, "run_times": ["melt and quench of 2 cells with the learned potential PET-MAD, 64 runs (161 atoms): 2,203 to 5,291 s each on 4 vCPUs (AMD EPYC, Intel Xeon).", "r²SCAN relaxation, 128 runs (161 atoms): 107 to 1,640 s each on 16 vCPUs (AMD EPYC, Intel Xeon).", "HSE06 single point, 4 runs (161 atoms): 355 to 599 s each on 16 vCPUs (AMD EPYC)."]}